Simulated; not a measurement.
{"formula": "Tl2ThI2Br4", "space_group": "C2/m", "property": "band gap", "method": {"name": "HSE06, without phonons or spin–orbit coupling, but for the values that name the coupling", "program": "dft", "known_error": "In our tests on ten halides of Tl or Pb, HSE06 without spin–orbit coupling missed the measured gap by 0.3 eV on average, either way."}, "notes": ["HSE06's band edges were sought on its k-mesh, at points where the ground state's bands lie at or near their edges, and where its own levels pointed to a narrower gap. So a place that symmetry doesn't fix is usually taken from those bands, and is only rough.", "The change that spin–orbit coupling makes to the gap is from HSE06 made self-consistent with it.", "In our tests on five halides of Tl or Pb, HSE06's gap with the coupling was 0.4 to 1.0 eV narrower than the measured one.", "Coordinates of k are in the reciprocal axes of the conventional cell."], "structure": {"cell": {"a": 14.115, "b": 7.611, "c": 7.758, "beta": 124.8}, "sites": [["Tl", "4i", 0.2422, 0, 0.7925], ["Th", "2a", 0, 0, 0], ["I", "4i", 0.2583, 0, 0.358], ["Br", "8j", 0.0483, 0.2564, 0.796]], "relaxed_in": "r²SCAN+rVV10", "starting_structure": "a calculated one from the Alexandria database"}, "values": {"band_gap_eV": 4.18, "gap_type": "indirect", "valence_top_at": "near k = (0.11, 0.19, −0.22)", "conduction_bottom_at": "zone-boundary point k = (0, 0, 0.5)", "least_direct_gap_eV": 4.42, "least_direct_gap_at": "zone-boundary point k = (0.5, 0.5, 0)", "band_gap_with_spin_orbit_eV": 3.85, "least_direct_gap_with_spin_orbit_eV": 4.0}, "ground_state": {"method": "r²SCAN+rVV10", "program": "dft", "energy_above_hull_meV_per_atom": 46, "band_gap_eV": 3.61, "band_gap_with_spin_orbit_eV": 3.34, "magnetic_order": "none"}, "run_times": {"this_property": ["HSE06 single point with band energies, 2 runs (9 atoms, 16 k-points): 17 s (bands at 5 k-points) and 28 s (bands at 7 k-points) on 16 vCPUs (Intel Xeon).", "HSE06+SOC single point with band energies (9 atoms, 16 k-points, bands at 5 k-points): 2.0 min on 16 vCPUs (Intel Xeon).", "Together these used 45 vCPU-minutes."]}}